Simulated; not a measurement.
{"formula": "C2H4CdN8O2", "space_group": "P-1", "property": "band gap", "method": {"name": "HSE06, without phonons or spin–orbit coupling, but for the values that name the coupling", "program": "dft", "known_error": "In our tests on crystals other than halides to which it gave 4 to 6 eV, HSE06 missed 14 measured band gaps by 0.4 eV on average, nearly always too narrow, and 28 edges of absorption by as much, either way."}, "notes": ["Coordinates of k are in the reciprocal axes of the conventional cell."], "structure": {"cell": {"a": 6.518, "b": 8.926, "c": 13.06, "alpha": 75.16, "beta": 81.02, "gamma": 68.21}, "sites": [["Cd", "2i", 0.2316, 0.4733, 0.2798], ["Cd", "2i", 0.2362, 0.9959, 0.2104], ["C", "2i", 0.2355, 0.642, 0.0382], ["C", "2i", 0.2417, 0.4796, 0.0364], ["C", "2i", 0.2603, 0.9807, 0.4533], ["C", "2i", 0.2649, 0.8175, 0.4552], ["O", "2i", 0.1465, 0.4175, 0.6959], ["O", "2i", 0.1464, 0.9507, 0.7475], ["O", "2i", 0.3687, 0.1153, 0.812], ["O", "2i", 0.3789, 0.6167, 0.7525], ["N", "2i", 0.2204, 0.6863, 0.13], ["N", "2i", 0.2239, 0.3714, 0.1262], ["N", "2i", 0.2248, 0.8395, 0.1013], ["N", "2i", 0.2369, 0.2378, 0.0945], ["N", "2i", 0.2407, 0.8852, 0.9976], ["N", "2i", 0.2477, 0.1987, 0.4951], ["N", "2i", 0.2479, 0.7627, 0.9553], ["N", "2i", 0.249, 0.0456, 0.5362], ["N", "2i", 0.2557, 0.5755, 0.5], ["N", "2i", 0.2569, 0.2241, 0.3916], ["N", "2i", 0.2622, 0.2637, 0.9905], ["N", "2i", 0.2584, 0.6978, 0.5398], ["N", "2i", 0.266, 0.4158, 0.9514], ["N", "2i", 0.2608, 0.6196, 0.3966], ["N", "2i", 0.2642, 0.0895, 0.362], ["N", "2i", 0.2668, 0.7722, 0.3651], ["H", "2i", 0.1875, 0.9786, 0.67], ["H", "2i", 0.1994, 0.4282, 0.6209], ["H", "2i", 0.228, 0.3051, 0.7341], ["H", "2i", 0.2296, 0.8327, 0.7724], ["H", "2i", 0.315, 0.6276, 0.6864], ["H", "2i", 0.2901, 0.0453, 0.8019], ["H", "2i", 0.3269, 0.5397, 0.8087], ["H", "2i", 0.3243, 0.1335, 0.8847]], "relaxed_in": "r²SCAN+rVV10", "starting_structure": "a measured one from the Crystallography Open Database"}, "values": {"band_gap_eV": 4.85, "gap_type": "direct", "valence_top_at": "zone-boundary point k = (0.5, 0, 0.5)", "conduction_bottom_at": "zone-boundary point k = (0.5, 0, 0.5)", "least_direct_gap_eV": 4.85, "band_gap_with_spin_orbit_eV": 4.85}, "ground_state": {"method": "r²SCAN+rVV10", "program": "dft", "energy_above_hull_meV_per_atom": 214, "band_gap_eV": 3.94, "magnetic_order": "none"}, "notes_on_the_results": {"notes": ["Spin–orbit coupling doesn't change the gap in r²SCAN on this structure, and so is taken not to change HSE06's."]}, "run_times": {"this_property": ["HSE06 single point with band energies (68 atoms, 12 k-points, bands at 6 k-points): 39 s on 32 vCPUs (AMD EPYC).", "r²SCAN single point, 2 runs (68 atoms): 10 s (18 k-points) and 26 s (72 k-points) on 16 vCPUs (AMD EPYC).", "r²SCAN single point with band energies, 2 runs (68 atoms, 18 k-points): 31 s (bands at 46 k-points) and 34 s (bands at 70 k-points) on 16 vCPUs (AMD EPYC).", "r²SCAN+SOC single point with band energies (68 atoms, 18 k-points, with a search for the band edges over many further k-points): 46 s on 16 vCPUs (AMD EPYC).", "Together these used 60 vCPU-minutes.", "Of these, the runs added for a study of the band edges with spin–orbit coupling (methods run: r²SCAN, r²SCAN+SOC) used 39 vCPU-minutes.", "A calculation may also rest on runs that weren't added for it."]}}